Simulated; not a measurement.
{"formula": "LiPuO2(AsO4)", "space_group": "P-1", "property": "magnetic ground state among collinear orders", "method": {"name": "r²SCAN", "program": "dft", "known_error": "On compounds of Ce, Yb and the actinides in our tests, it told rightly whether a magnet has a net moment or is an antiferromagnet in 29 of 41, and gave moments to 30 of 43 that have no magnetic order."}, "notes": ["The moments are spins alone, and a site's is that within a sphere whose radius is about 0.4 of its atom's shortest bond.", "A label such as Pu1 counts that element's sites, in the structure's order.", "The values with spin–orbit coupling rest on a further run, with no atom moved and the spins started along c. All the others leave it out. A small change in an actinide's spin doesn't show that the coupling matters little.", "A partly filled 5f shell has several states in r²SCAN, and a calculation can end in one that is up to 0.1 eV per atom above the lowest, with another gap and another ranking of the magnetic orders.", "The moments on plutonium are the spins alone, without the orbital moment, which opposes the spin and is usually as large or larger. The real moments on plutonium, and their order, may be quite different, or they may vanish.", "r²SCAN puts the filled 5f levels of plutonium too high and the empty ones too low, so the real gap may be much wider than r²SCAN's, as it was by 1.5 to 2 eV in our tests of three dioxides.", "With spin–orbit coupling a gap in r²SCAN is usually too narrow, so it needn't be nearer the real one than the gap without."], "caution": "Some of these results are doubtful; see the notes after them.", "values": {"magnetic_order": "ferromagnetic", "kind_of_order_is_decided_in_this_method": false, "net_moment_μB_per_formula_unit": 2.0, "magnetisation_T": 0.18, "site_moments_μB": {"Pu1": 1.62, "Pu2": 1.65, "O1": -0.1, "O3": -0.09}, "with_spin_orbit": {"sizes_of_spin_moments_μB": {"Pu": 1.51}, "net_spin_moment_μB_per_formula_unit": 1.86}, "without_it_on_the_same_k_points": {"sizes_of_spin_moments_μB": {"Pu": 1.64}, "net_spin_moment_μB_per_formula_unit": 2.0}, "list_of_orders": [{"order": "spins opposed in all of the Pu1–Pu1 pairs at 5.01 Å, none at 5.24 Å and all of the Pu1–Pu2 pairs at 5.68 Å", "energy_meV_per_magnetic_atom": -0.5}, {"order": "spins opposed in none of the Pu1–Pu1 pairs at 5.01 Å, all at 5.24 Å and all of the Pu1–Pu2 pairs at 5.68 Å", "energy_meV_per_magnetic_atom": -0.5}, {"order": "spins opposed in all of the Pu1–Pu1 pairs at 5.01 Å, all at 5.24 Å and all of the Pu1–Pu2 pairs at 5.68 Å", "energy_meV_per_magnetic_atom": -0.4}, {"order": "parallel spins", "energy_meV_per_magnetic_atom": 0}]}, "structure": {"cell": {"a": 5.012, "b": 5.243, "c": 10.169, "alpha": 90.16, "beta": 97.1, "gamma": 105.61}, "sites": [["Li", "2i", 0.0525, 0.4504, 0.767], ["Pu", "1a", 0, 0, 0], ["Pu", "1h", 0.5, 0.5, 0.5], ["As", "2i", 0.4266, 0.0287, 0.7443], ["O", "2i", 0.178, 0.4785, 0.4031], ["O", "2i", 0.1995, 0.835, 0.8381], ["O", "2i", 0.251, 0.3018, 0.992], ["O", "2i", 0.2578, 0.8374, 0.1652], ["O", "2i", 0.2965, 0.2741, 0.6796], ["O", "2i", 0.4588, 0.8388, 0.6185]], "relaxed_in": "r²SCAN", "starting_structure": "a guess, made by putting other elements into another crystal's structure, and relaxing or resizing it with learned potentials"}, "ground_state": {"method": "r²SCAN", "program": "dft", "energy_above_hull_meV_per_atom": 0}, "notes_on_the_results": {"notes": ["By their coarse meshes of k-points, the list's energies can be several meV off.", "The lowest orders that were compared lie within 1 meV per magnetic atom of each other, so in this method the crystal would order only below about 10 K, if at all, unless other pairs of spins couple more strongly.", "The magnetic order is undecided, since the lowest states are too close to rank with confidence. One of them has opposed spins and no net moment, and the values are for another.", "No state is clearly lower than this one, of those found from 13 collinear starts. The list's distances and energies, per Pu, are from rougher runs with fewer k-points, on the structure relaxed from parallel spins. With the full k-points, and relaxed only where that promised a gain, the best other state lies 0.2 meV per Pu lower. That is so slight that parallel spins are shown by convention. The gap depends on the order: in r²SCAN and on the same k-points, another state, with opposed spins and no net moment, has a gap that is 0.08 eV wider. In the rougher runs, an opposed order at −0.5 meV per Pu has a gap in r²SCAN that is 0.15 eV wider than parallel spins'. The list leaves out further states, from −0.4 up."]}}